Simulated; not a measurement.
{"formula": "La3RuAg2", "space_group": "P2/m", "property": "electric field gradients and quadrupole couplings", "method": {"name": "r²SCAN", "program": "dft", "known_error": "In our tests on 74 crystals, 83 quadrupole couplings of various elements lay typically 10% from the measured ones, and within 25% four times in five, though small ones can be far off."}, "notes": ["The gradients are for atoms at rest. Vzz is the tensor's principal value of largest size. A coupling is the size of eQVzz/h, for the isotope's tabulated quadrupole moment Q (Stone, IAEA, INDC(NDS)-0833, 2021). A site's number counts its element's sites in the structure's order."], "caution": "Some of these results are doubtful; see the notes after them.", "values": {"sites": {"La1": {"Vzz_1e21_V_per_m2": -0.99, "asymmetry": 0.69, "Vzz_axis": "at 35° to its shortest bond (to Ru)", "isotope": "139La", "quadrupole_coupling_size_MHz": 4.95, "highest_NQR_line_MHz": 1.01}, "La2": {"Vzz_1e21_V_per_m2": -2.98, "asymmetry": 0.94, "Vzz_axis": "at 62° to its shortest bond (to Ru)", "isotope": "139La", "quadrupole_coupling_size_MHz": 14.8, "highest_NQR_line_MHz": 2.87}, "Ru": {"Vzz_1e21_V_per_m2": -2.96, "asymmetry": 0.44, "isotope": "101Ru", "quadrupole_coupling_size_MHz": 33.0, "highest_NQR_line_MHz": 9.55}, "Ag1": {"Vzz_1e21_V_per_m2": -2.33, "asymmetry": 0.21}, "Ag2": {"Vzz_1e21_V_per_m2": 1.68, "asymmetry": 0.26}, "Ag3": {"Vzz_1e21_V_per_m2": -2.62, "asymmetry": 0.65}}}, "structure": {"cell": {"a": 5.303, "b": 7.629, "c": 8.071, "beta": 108.3}, "sites": [["La", "2i", 0, 0.2299, 0], ["La", "4o", 0.3202, 0.2273, 0.6464], ["Ru", "2m", 0.1186, 0, 0.3234], ["Ag", "1d", 0.5, 0, 0], ["Ag", "1e", 0.5, 0.5, 0], ["Ag", "2n", 0.1666, 0.5, 0.3211]], "relaxed_in": "r²SCAN", "starting_structure": "a calculated one from the Alexandria database"}, "ground_state": {"method": "r²SCAN", "program": "dft", "energy_above_hull_meV_per_atom": 57, "magnetic_order": "none"}, "notes_on_the_results": {"notes": ["At La1, a coarser mesh of k-points changes the gradient by 13%.", "At Ru, Ag1, Ag2 and Ag3, a coarser mesh of k-points may change the gradient by up to a quarter, or by 0.04 × 10²¹ V/m² where it is small.", "Where the asymmetry is near 1, Vzz's sign and axis say little."]}, "run_times": {"this_property": ["r²SCAN single point with electric field gradients, 2 runs (12 atoms): 19 s (280 k-points) and 35 s (648 k-points) on 16 vCPUs (AMD EPYC)."]}}